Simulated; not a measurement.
{"formula": "CrSi4O10", "space_group": "P-1", "property": "orbital make-up of the electronic states", "method": {"name": "r²SCAN+U (U = 1 eV on Cr), with Löwdin's projections of the states", "program": "our DFT code", "known_error": "In our tests on eleven compounds of Cr to Ni, VASP's U, which acts on other orbitals than our DFT code's, gave the d states 1 to 9 points more of the valence edge, in one made the lowest empty state another band's, and moved the d states' centre up by up to 0.4 eV and the anion's p down by up to 0.6 in the five where those were compared, while another choice of orbitals often changes a share by 10 to 60% of itself."}, "notes": ["Our DFT code projects the states on free atoms' orbitals, made orthogonal by Löwdin's method, and our own script averages over energy, so counts and shares are approximate.", "A shell's centre is the mean energy of the middle 80% of its filled states, over all its element's atoms, and its marks are the means around their 10% and 90% points. Its count includes its share of the bonds, so a formally empty shell has one too.", "What a shell has below the lowest energy that is counted, as in the 2s bands of N, O and F, is left out, so its count can be short.", "Energies are from the valence-band top, and states are counted down to −12 eV. A shell may have gaps between its marks, so its centre is a mean and needn't be a level. Weight in a distant band can pull a mark far out, and the centre too.", "The U lowers the filled states of the shell that it acts on and raises the empty ones, so these figures depend on its size.", "The shares of the highest filled and the lowest empty state are means over any states that are degenerate with them. Those within 0.3 eV can differ, since a flatter band nearby can outweigh that state.", "The rest of the states lies in shells that aren't named, such as most elements' outer s, or in no orbital, as between the atoms. Most metals' empty p shells aren't projected on, so their neighbours' counts and shares take in part of that weight.", "The remaining notes are on the crystal's structure and ground state.", "In our tests on oxides, the gap in r²SCAN with a U missed measured ones by 0.5 eV on average, and was about as often too wide as too narrow.", "r²SCAN+U can choose the wrong magnetic order, or give one to a crystal that really has none."], "caution": "The crystal's structure or ground state is in some doubt; see the notes after the results.", "values": {"filled_shells": {"Cr 3d": {"electrons_per_atom": 3.9, "centre_eV": -3.39, "lower_mark_eV": -6.1, "upper_mark_eV": -0.2}, "Si 3p": {"electrons_per_atom": 0.9, "centre_eV": -5.52, "lower_mark_eV": -7.7, "upper_mark_eV": -2.8}, "O 2p": {"electrons_per_atom": 5.1, "centre_eV": -3.73, "lower_mark_eV": -7.3, "upper_mark_eV": -1.5}}, "shares_within_0.3_eV_of_the_valence_band_top_percent": {"O 2p": 52, "Cr 3d": 42, "Si 3p": 2, "the rest": 4}, "shares_within_0.3_eV_of_the_conduction_band_bottom_percent": {"Cr 3d": 60, "O 2p": 30, "Si 3p": 2, "the rest": 8}, "shares_of_the_highest_filled_state_percent": {"O 2p": 54, "Cr 3d": 40, "Si 3p": 2, "the rest": 4}, "shares_of_the_lowest_empty_state_percent": {"Cr 3d": 61, "O 2p": 29, "Si 3p": 2, "the rest": 8}, "other_spins_edge_below_the_valence_band_top_eV": 1.0, "other_spins_edge_above_the_conduction_band_bottom_eV": 1.18, "top_and_bottom_have_opposite_spins": false}, "structure": {"cell": {"a": 7.128, "b": 8.086, "c": 9.506, "alpha": 109, "beta": 102.5, "gamma": 108.19}, "sites": [["Cr", "2i", 0.2195, 0.1769, 0.0865], ["Si", "2i", 0.0985, 0.8991, 0.2625], ["Si", "2i", 0.2709, 0.6011, 0.2513], ["Si", "2i", 0.3318, 0.1194, 0.7721], ["Si", "2i", 0.4737, 0.7994, 0.611], ["O", "2i", 0.0684, 0.9657, 0.1141], ["O", "2i", 0.1039, 0.1105, 0.6863], ["O", "2i", 0.106, 0.6918, 0.2054], ["O", "2i", 0.1519, 0.3742, 0.1317], ["O", "2i", 0.3189, 0.055, 0.4036], ["O", "2i", 0.3236, 0.6352, 0.4352], ["O", "2i", 0.3456, 0.9207, 0.6803], ["O", "2i", 0.3591, 0.1517, 0.9559], ["O", "2i", 0.4451, 0.287, 0.2709], ["O", "2i", 0.4843, 0.6996, 0.2217]], "relaxed_in": "r²SCAN+U (U = 1 eV on Cr)", "starting_structure": "a calculated one from the Alexandria database"}, "ground_state": {"method": "r²SCAN+U", "program": "our DFT code", "energy_above_hull_meV_per_atom": 95, "magnetic_order": "ferromagnetic", "kind_of_order_is_decided_in_this_method": false}, "notes_on_the_results": {"notes": ["The remaining notes are on the crystal's structure and ground state.", "The magnetic order is undecided, since the lowest states are too close to rank with confidence.", "The electrons with a U may settle in several states, and this is the lowest that a search found in this cell."]}, "run_times": {"this_property": ["Our DFT code, r²SCAN+U single point with density of states (30 atoms, 48 k-points, 504-point k-mesh for the density of states, spin-polarised): 3.8 min on 16 vCPUs (AMD EPYC)."]}}